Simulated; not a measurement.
{"formula": "Ca10Bi3Sb3", "space_group": "P-62m", "property": "magnetic ground state among collinear orders", "method": {"name": "r²SCAN+rVV10", "program": "dft", "known_error": "On metals with no moment on V to Ni or in an f shell in our tests, it told rightly whether a magnet has a net moment or is an antiferromagnet in 4 of 7, gave moments to 7 of 18 that have no magnetic order, and made weak magnets' moments several times too large. Its competing phases and elements may have used any of our builds. Put on one zero, their energies agreed within 0.13 meV per atom in nine of ten, but about one magnetic run in fifty ended in another state."}, "notes": ["The moments are spins alone, and a site's is that within a sphere whose radius is about 0.4 of its atom's shortest bond.", "A label such as Ca1 counts that element's sites, in the structure's order.", "The values with spin–orbit coupling rest on a further run, with no atom moved and the spins started along c. All the others leave it out."], "caution": "Some of these results are doubtful; see the notes after them.", "structure": {"cell": {"a": 9.084, "c": 6.997}, "sites": [["Ca", "3f", 0.2505, 0, 0], ["Ca", "3g", 0.7488, 0, 0.5], ["Ca", "4h", "1/3", "2/3", 0.2528], ["Bi", "3f", 0.6104, 0, 0], ["Sb", "3g", 0.3887, 0, 0.5]], "relaxed_in": "r²SCAN+rVV10", "starting_structure": "a calculated one from the Alexandria database"}, "values": {"magnetic_order": "ferromagnetic", "kind_of_order_is_decided_in_this_method": false, "net_moment_μB_per_formula_unit": 1.88, "magnetisation_T": 0.044, "site_moments_μB": {"Ca1": 0.07, "Ca2": 0.07}, "spin_polarisation_at_fermi_level_percent": -20, "with_spin_orbit": {"net_spin_moment_μB_per_formula_unit": 1.81}, "without_it_on_the_same_k_points": {"net_spin_moment_μB_per_formula_unit": 1.82}, "list_of_orders": [{"order": "parallel spins", "energy_meV_per_magnetic_atom": 0}, {"order": "no moments", "energy_meV_per_magnetic_atom": 34}]}, "ground_state": {"method": "r²SCAN+rVV10", "program": "dft", "energy_above_hull_meV_per_atom": 12}, "notes_on_the_results": {"notes": ["By their coarse meshes of k-points, the list's energies can be several meV off.", "The polarisation is averaged over about 0.1 eV, and is negative since it favours the minority spin.", "The magnetic order is undecided, since a rougher run with opposed spins, which are slight within the atomic spheres, ended near or below parallel spins and wasn't followed up. The values are for the lowest of the other states. DFT often gives a metal weak moments that the real one lacks, so this one's may not be real.", "No state is clearly lower than this one, of those found from seven collinear starts. The list's distances and energies, per magnetic atom, are from rougher runs with fewer k-points, on the structure relaxed from parallel spins. With the two compared states relaxed and with the full k-points, the best other state lies 34 meV per magnetic atom higher. Most of the moment lies outside the spheres of the atoms that count as magnetic, so these energies aren't couplings between those atoms' spins. One rougher run, whose opposed spins are slight within the atomic spheres, ended 0.7 meV per magnetic atom below parallel spins, and isn't counted among the other states. So parallel spins may lead by less or not at all. The atoms that count as magnetic here are 3/5 of the Ca.", "It isn't a half-metal: the majority spin has a gap of 0.16 eV, but the Fermi level lies 0.13 eV below it.", "The ground state's bands, in r²SCAN+rVV10, touch or overlap only slightly, and that functional can close a real gap."]}}